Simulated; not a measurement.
{"series": "NH₂ on the dangling bonds in a stack of SiO₂ on the polar faces of GaN", "what_changes": "the site", "about": "These values are gathered from the members' own records, and the series may have further members that aren't given here. A pair of members is compared in the methods that have both. The methods disagree on it if two put it in opposite orders, each by more than any stated margin, and it's otherwise too close to tell if one is within that margin. Signs are counted likewise. A percentage is null where the mean size is within the margin. Agreement between methods doesn't show that they're right.", "quantities": [{"quantity": "the binding energy against the free atoms or radicals, in eV, with the Fermi level at mid-gap in GaN", "methods_and_checks": ["Plane-wave PAW DFT, with waves that fade out about a cutoff of 510 eV and end at 561, the one k-point (¼, ¼, ¼) and 0.01 eV of Gaussian smearing. The meta-GGA r²SCAN and the screened hybrid HSE06 each relaxed all the atoms, at a fixed lattice. The learned potential PET-MAD proposed the forms. Each defect is in its lowest held charge, and a group such as OH is whole unless a note says otherwise. A layer's band edges are calculated apart, in the same functional on a k-mesh, and lined up by the potential at its inner atoms. They are the bulk material's, and lack a thin layer's confinement, though a monolayer's are those of the lone sheet. A crystal's have r²SCAN's shift from spin–orbit coupling, which nothing else has, and a glass's lie in the tails of its bands. Against 10 measured activation energies of H₂'s reaction with dangling bonds and of the H's loss, with zero-point terms, HSE06 was 0.35 eV off on average (16% of their size). That missed our marks, but beat predicting no change between like cases. The others' mean misses were: HISS 0.36 eV (17%), r²SCAN 0.39 eV (18%). At the Si and Ge of a channel, its barriers counted from H₂ in the gas were on average 0.33 eV too low (21%), and its energies to free an H atom 0.48 eV too high (18%). Some of the measured barriers count from H₂ dissolved in the oxide, which could move that first error by 0.1 eV (6%) either way. Those are all in Si, SiGe, SiC or SiO₂, and no other material's, passivant's or step's energy was checked. r²SCAN's anharmonic X–H stretches were on average 2.6% from 12 measured ones, some of them on free surfaces. That failed our check, as it did no better between like cases than predicting no change. Against 10 measured levels of dangling bonds at Si and SiC under SiO₂, HSE06 was 0.58 eV off on average (28% of the gap). That failed our check, as it did no better between like cases than predicting no change. On Si its +1/0 levels were on average 0.31 eV too low (28%), and its 0/−1 levels 0.13 eV too high (12%). On SiC those of a C adatom over a second-layer C, which may not be the measured centre, were 2.01 eV too high (62%). On the hollow site, which was tried afterwards, its +1/0 level was 0.43 eV too low (13%), and its 0/−1 level 0.92 eV too high (28%). Against 46 measured levels of main-group defects in bulk crystals, placed in the middle of such stacks' channels, HSE06 gave a value for 43, and was 0.13 eV off on average (7% of the gap). That missed our marks, but beat predicting no change between like cases. Against 24 measured levels of transition metals placed likewise, HSE06 was 0.18 eV off on average (13% of the gap). That passed our check. Against 9 measured levels in insulators, which are less surely assigned, HSE06 gave a value for 7, and was 0.54 eV off on average (8% of the insulator's calculated gap), mostly too low. That missed our marks, but beat predicting no change between like cases. Against 36 measured valence offsets at insulators, HSE06 was 0.73 eV off on average (36% of their size), mostly too low. That missed our marks, but beat predicting no change between like cases. HSE06's isotropic hyperfine couplings were a median of 22% from 9 measured ones. That missed our marks, but beat predicting no change between like cases. For SiO₂ on the polar faces of GaN, the HSE06 barrier for holes from GaN into amorphous SiO₂, at its (0001) face, is 1.16 eV (53%) under the median of 4 laboratories' measurements, which span 1.4 eV. For SiO₂ on the polar faces of GaN, the HSE06 barrier for holes from GaN into amorphous SiO₂, at its (000-1) face, is 1.60 eV (60%) under the median of 2 laboratories' measurements, which span 1.1 eV. For SiO₂ on the polar faces of GaN, the HSE06 barrier for electrons from GaN into amorphous SiO₂, at its (0001) face, is 0.31 eV (11%) over one laboratory's measurement. For SiO₂ on the polar faces of GaN, the HSE06 barrier for electrons from GaN into amorphous SiO₂, at its (000-1) face, is 1.10 eV (52%) over one laboratory's measurement."], "members": [{"member": "a dangling bond on Ga, backed by three N, at H155, 0.7 Å into the GaN from interface 1, the Ga face, (0001), of GaN under SiO₂", "note": "At mid-gap HSE06 has the charge +1 when bare, and 0 with the passivant. The stack was built round an H atom at this site, so a larger passivant may have less room than one that was there as the insulator grew. In HSE06 the passivant isn't only a cap, as it also bonds to other atoms: in charge +2, O152; in charge 0, Ga149. Such a charge's energies aren't those of one bond.", "HSE06": 2.65, "HISS": 2.74, "r²SCAN": 2.97}, {"member": "a dangling bond on Ga, backed by three N, at H156, 0.6 Å into the GaN from interface 1, the Ga face, (0001), of GaN under SiO₂", "note": "At mid-gap HSE06 has the charge +1 when bare, and 0 with the passivant. The stack was built round an H atom at this site, so a larger passivant may have less room than one that was there as the insulator grew. In HSE06 the passivant isn't only a cap, as it also bonds to other atoms: in charge +2, N122; in charge +1 and 0, Ga136. Such a charge's energies aren't those of one bond.", "HSE06": 2.41, "HISS": 2.48, "r²SCAN": 2.73}], "agreement": {"margin": 0.05, "all methods": {"on_each_member's_sign": {"agree": 2, "disagree": 0}, "on_each_pair's_order": {"agree": 1, "disagree": 0}}, "HISS against HSE06": {"on_each_member's_sign": {"agree": 2, "disagree": 0}, "on_each_pair's_order": {"agree": 1, "disagree": 0}, "mean_difference": 0.08, "mean_absolute_difference_as_percent_of_the_mean_size": 3.2, "mean_absolute_difference_in_changes_between_members_as_percent_of_their_mean_size": 8.3}, "r²SCAN against HSE06": {"on_each_member's_sign": {"agree": 2, "disagree": 0}, "on_each_pair's_order": {"agree": 1, "disagree": 0}, "mean_difference": 0.32, "mean_absolute_difference_as_percent_of_the_mean_size": 12.6, "mean_absolute_difference_in_changes_between_members_as_percent_of_their_mean_size": 0.0}}}, {"quantity": "the energy that passivation takes up, in eV, with atoms exchanged with their elements and the Fermi level at mid-gap in GaN", "methods_and_checks": ["Plane-wave PAW DFT, with waves that fade out about a cutoff of 510 eV and end at 561, the one k-point (¼, ¼, ¼) and 0.01 eV of Gaussian smearing. The meta-GGA r²SCAN and the screened hybrid HSE06 each relaxed all the atoms, at a fixed lattice. The learned potential PET-MAD proposed the forms. Each defect is in its lowest held charge, and a group such as OH is whole unless a note says otherwise. A layer's band edges are calculated apart, in the same functional on a k-mesh, and lined up by the potential at its inner atoms. They are the bulk material's, and lack a thin layer's confinement, though a monolayer's are those of the lone sheet. A crystal's have r²SCAN's shift from spin–orbit coupling, which nothing else has, and a glass's lie in the tails of its bands. Against 10 measured activation energies of H₂'s reaction with dangling bonds and of the H's loss, with zero-point terms, HSE06 was 0.35 eV off on average (16% of their size). That missed our marks, but beat predicting no change between like cases. The others' mean misses were: HISS 0.36 eV (17%), r²SCAN 0.39 eV (18%). At the Si and Ge of a channel, its barriers counted from H₂ in the gas were on average 0.33 eV too low (21%), and its energies to free an H atom 0.48 eV too high (18%). Some of the measured barriers count from H₂ dissolved in the oxide, which could move that first error by 0.1 eV (6%) either way. Those are all in Si, SiGe, SiC or SiO₂, and no other material's, passivant's or step's energy was checked. r²SCAN's anharmonic X–H stretches were on average 2.6% from 12 measured ones, some of them on free surfaces. That failed our check, as it did no better between like cases than predicting no change. Against 10 measured levels of dangling bonds at Si and SiC under SiO₂, HSE06 was 0.58 eV off on average (28% of the gap). That failed our check, as it did no better between like cases than predicting no change. On Si its +1/0 levels were on average 0.31 eV too low (28%), and its 0/−1 levels 0.13 eV too high (12%). On SiC those of a C adatom over a second-layer C, which may not be the measured centre, were 2.01 eV too high (62%). On the hollow site, which was tried afterwards, its +1/0 level was 0.43 eV too low (13%), and its 0/−1 level 0.92 eV too high (28%). Against 46 measured levels of main-group defects in bulk crystals, placed in the middle of such stacks' channels, HSE06 gave a value for 43, and was 0.13 eV off on average (7% of the gap). That missed our marks, but beat predicting no change between like cases. Against 24 measured levels of transition metals placed likewise, HSE06 was 0.18 eV off on average (13% of the gap). That passed our check. Against 9 measured levels in insulators, which are less surely assigned, HSE06 gave a value for 7, and was 0.54 eV off on average (8% of the insulator's calculated gap), mostly too low. That missed our marks, but beat predicting no change between like cases. Against 36 measured valence offsets at insulators, HSE06 was 0.73 eV off on average (36% of their size), mostly too low. That missed our marks, but beat predicting no change between like cases. HSE06's isotropic hyperfine couplings were a median of 22% from 9 measured ones. That missed our marks, but beat predicting no change between like cases. For SiO₂ on the polar faces of GaN, the HSE06 barrier for holes from GaN into amorphous SiO₂, at its (0001) face, is 1.16 eV (53%) under the median of 4 laboratories' measurements, which span 1.4 eV. For SiO₂ on the polar faces of GaN, the HSE06 barrier for holes from GaN into amorphous SiO₂, at its (000-1) face, is 1.60 eV (60%) under the median of 2 laboratories' measurements, which span 1.1 eV. For SiO₂ on the polar faces of GaN, the HSE06 barrier for electrons from GaN into amorphous SiO₂, at its (0001) face, is 0.31 eV (11%) over one laboratory's measurement. For SiO₂ on the polar faces of GaN, the HSE06 barrier for electrons from GaN into amorphous SiO₂, at its (000-1) face, is 1.10 eV (52%) over one laboratory's measurement."], "members": [{"member": "a dangling bond on Ga, backed by three N, at H155, 0.7 Å into the GaN from interface 1, the Ga face, (0001), of GaN under SiO₂", "note": "At mid-gap HSE06 has the charge +1 when bare, and 0 with the passivant. The stack was built round an H atom at this site, so a larger passivant may have less room than one that was there as the insulator grew. In HSE06 the passivant isn't only a cap, as it also bonds to other atoms: in charge +2, O152; in charge 0, Ga149. Such a charge's energies aren't those of one bond.", "HSE06": -1.17, "HISS": -1.39, "r²SCAN": -1.49}, {"member": "a dangling bond on Ga, backed by three N, at H156, 0.6 Å into the GaN from interface 1, the Ga face, (0001), of GaN under SiO₂", "note": "At mid-gap HSE06 has the charge +1 when bare, and 0 with the passivant. The stack was built round an H atom at this site, so a larger passivant may have less room than one that was there as the insulator grew. In HSE06 the passivant isn't only a cap, as it also bonds to other atoms: in charge +2, N122; in charge +1 and 0, Ga136. Such a charge's energies aren't those of one bond.", "HSE06": -0.92, "HISS": -1.13, "r²SCAN": -1.25}], "agreement": {"margin": 0.05, "all methods": {"on_each_member's_sign": {"agree": 2, "disagree": 0}, "on_each_pair's_order": {"agree": 1, "disagree": 0}}, "HISS against HSE06": {"on_each_member's_sign": {"agree": 2, "disagree": 0}, "on_each_pair's_order": {"agree": 1, "disagree": 0}, "mean_difference": -0.215, "mean_absolute_difference_as_percent_of_the_mean_size": 20.6, "mean_absolute_difference_in_changes_between_members_as_percent_of_their_mean_size": 4.0}, "r²SCAN against HSE06": {"on_each_member's_sign": {"agree": 2, "disagree": 0}, "on_each_pair's_order": {"agree": 1, "disagree": 0}, "mean_difference": -0.325, "mean_absolute_difference_as_percent_of_the_mean_size": 31.1, "mean_absolute_difference_in_changes_between_members_as_percent_of_their_mean_size": 4.0}}}, {"quantity": "the level +2/+1 with the passivant, in eV over the valence edge of GaN", "methods_and_checks": ["Plane-wave PAW DFT, with waves that fade out about a cutoff of 510 eV and end at 561, the one k-point (¼, ¼, ¼) and 0.01 eV of Gaussian smearing. The meta-GGA r²SCAN and the screened hybrid HSE06 each relaxed all the atoms, at a fixed lattice. The learned potential PET-MAD proposed the forms. Each defect is in its lowest held charge, and a group such as OH is whole unless a note says otherwise. A layer's band edges are calculated apart, in the same functional on a k-mesh, and lined up by the potential at its inner atoms. They are the bulk material's, and lack a thin layer's confinement, though a monolayer's are those of the lone sheet. A crystal's have r²SCAN's shift from spin–orbit coupling, which nothing else has, and a glass's lie in the tails of its bands. Against 10 measured activation energies of H₂'s reaction with dangling bonds and of the H's loss, with zero-point terms, HSE06 was 0.35 eV off on average (16% of their size). That missed our marks, but beat predicting no change between like cases. The others' mean misses were: HISS 0.36 eV (17%), r²SCAN 0.39 eV (18%). At the Si and Ge of a channel, its barriers counted from H₂ in the gas were on average 0.33 eV too low (21%), and its energies to free an H atom 0.48 eV too high (18%). Some of the measured barriers count from H₂ dissolved in the oxide, which could move that first error by 0.1 eV (6%) either way. Those are all in Si, SiGe, SiC or SiO₂, and no other material's, passivant's or step's energy was checked. r²SCAN's anharmonic X–H stretches were on average 2.6% from 12 measured ones, some of them on free surfaces. That failed our check, as it did no better between like cases than predicting no change. Against 10 measured levels of dangling bonds at Si and SiC under SiO₂, HSE06 was 0.58 eV off on average (28% of the gap). That failed our check, as it did no better between like cases than predicting no change. On Si its +1/0 levels were on average 0.31 eV too low (28%), and its 0/−1 levels 0.13 eV too high (12%). On SiC those of a C adatom over a second-layer C, which may not be the measured centre, were 2.01 eV too high (62%). On the hollow site, which was tried afterwards, its +1/0 level was 0.43 eV too low (13%), and its 0/−1 level 0.92 eV too high (28%). Against 46 measured levels of main-group defects in bulk crystals, placed in the middle of such stacks' channels, HSE06 gave a value for 43, and was 0.13 eV off on average (7% of the gap). That missed our marks, but beat predicting no change between like cases. Against 24 measured levels of transition metals placed likewise, HSE06 was 0.18 eV off on average (13% of the gap). That passed our check. Against 9 measured levels in insulators, which are less surely assigned, HSE06 gave a value for 7, and was 0.54 eV off on average (8% of the insulator's calculated gap), mostly too low. That missed our marks, but beat predicting no change between like cases. Against 36 measured valence offsets at insulators, HSE06 was 0.73 eV off on average (36% of their size), mostly too low. That missed our marks, but beat predicting no change between like cases. HSE06's isotropic hyperfine couplings were a median of 22% from 9 measured ones. That missed our marks, but beat predicting no change between like cases. For SiO₂ on the polar faces of GaN, the HSE06 barrier for holes from GaN into amorphous SiO₂, at its (0001) face, is 1.16 eV (53%) under the median of 4 laboratories' measurements, which span 1.4 eV. For SiO₂ on the polar faces of GaN, the HSE06 barrier for holes from GaN into amorphous SiO₂, at its (000-1) face, is 1.60 eV (60%) under the median of 2 laboratories' measurements, which span 1.1 eV. For SiO₂ on the polar faces of GaN, the HSE06 barrier for electrons from GaN into amorphous SiO₂, at its (0001) face, is 0.31 eV (11%) over one laboratory's measurement. For SiO₂ on the polar faces of GaN, the HSE06 barrier for electrons from GaN into amorphous SiO₂, at its (000-1) face, is 1.10 eV (52%) over one laboratory's measurement."], "members": [{"member": "a dangling bond on Ga, backed by three N, at H155, 0.7 Å into the GaN from interface 1, the Ga face, (0001), of GaN under SiO₂", "note": "In HSE06 these two charges are never the lowest together. The stack was built round an H atom at this site, so a larger passivant may have less room than one that was there as the insulator grew. In HSE06 the passivant isn't only a cap, as it also bonds to other atoms: in charge +2, O152; in charge 0, Ga149. Such a charge's energies aren't those of one bond.", "HSE06": 1.06, "HISS": 1.32, "TASK": 0.11, "r²SCAN": 0.23}, {"member": "a dangling bond on Ga, backed by three N, at H156, 0.6 Å into the GaN from interface 1, the Ga face, (0001), of GaN under SiO₂", "note": "In HSE06 these two charges are never the lowest together. The stack was built round an H atom at this site, so a larger passivant may have less room than one that was there as the insulator grew. In HSE06 the passivant isn't only a cap, as it also bonds to other atoms: in charge +2, N122; in charge +1 and 0, Ga136. Such a charge's energies aren't those of one bond.", "HSE06": 1.12, "HISS": 1.45, "TASK": 0.2, "r²SCAN": 0.3}], "agreement": {"margin": 0.05, "HISS against HSE06": {"on_each_member's_sign": {"agree": 2, "disagree": 0}, "on_each_pair's_order": {"agree": 1, "disagree": 0}, "mean_difference": 0.295, "mean_absolute_difference_as_percent_of_the_mean_size": 27.1, "mean_absolute_difference_in_changes_between_members_as_percent_of_their_mean_size": 116.7}, "TASK against HSE06": {"on_each_member's_sign": {"agree": 2, "disagree": 0}, "on_each_pair's_order": {"agree": 1, "disagree": 0}, "mean_difference": -0.935, "mean_absolute_difference_as_percent_of_the_mean_size": 85.8, "mean_absolute_difference_in_changes_between_members_as_percent_of_their_mean_size": 50.0}, "r²SCAN against HSE06": {"on_each_member's_sign": {"agree": 2, "disagree": 0}, "on_each_pair's_order": {"agree": 1, "disagree": 0}, "mean_difference": -0.825, "mean_absolute_difference_as_percent_of_the_mean_size": 75.7, "mean_absolute_difference_in_changes_between_members_as_percent_of_their_mean_size": 16.7}}}, {"quantity": "the level +2/0 with the passivant, in eV over the valence edge of GaN", "methods_and_checks": ["Plane-wave PAW DFT, with waves that fade out about a cutoff of 510 eV and end at 561, the one k-point (¼, ¼, ¼) and 0.01 eV of Gaussian smearing. The meta-GGA r²SCAN and the screened hybrid HSE06 each relaxed all the atoms, at a fixed lattice. The learned potential PET-MAD proposed the forms. Each defect is in its lowest held charge, and a group such as OH is whole unless a note says otherwise. A layer's band edges are calculated apart, in the same functional on a k-mesh, and lined up by the potential at its inner atoms. They are the bulk material's, and lack a thin layer's confinement, though a monolayer's are those of the lone sheet. A crystal's have r²SCAN's shift from spin–orbit coupling, which nothing else has, and a glass's lie in the tails of its bands. Against 10 measured activation energies of H₂'s reaction with dangling bonds and of the H's loss, with zero-point terms, HSE06 was 0.35 eV off on average (16% of their size). That missed our marks, but beat predicting no change between like cases. The others' mean misses were: HISS 0.36 eV (17%), r²SCAN 0.39 eV (18%). At the Si and Ge of a channel, its barriers counted from H₂ in the gas were on average 0.33 eV too low (21%), and its energies to free an H atom 0.48 eV too high (18%). Some of the measured barriers count from H₂ dissolved in the oxide, which could move that first error by 0.1 eV (6%) either way. Those are all in Si, SiGe, SiC or SiO₂, and no other material's, passivant's or step's energy was checked. r²SCAN's anharmonic X–H stretches were on average 2.6% from 12 measured ones, some of them on free surfaces. That failed our check, as it did no better between like cases than predicting no change. Against 10 measured levels of dangling bonds at Si and SiC under SiO₂, HSE06 was 0.58 eV off on average (28% of the gap). That failed our check, as it did no better between like cases than predicting no change. On Si its +1/0 levels were on average 0.31 eV too low (28%), and its 0/−1 levels 0.13 eV too high (12%). On SiC those of a C adatom over a second-layer C, which may not be the measured centre, were 2.01 eV too high (62%). On the hollow site, which was tried afterwards, its +1/0 level was 0.43 eV too low (13%), and its 0/−1 level 0.92 eV too high (28%). Against 46 measured levels of main-group defects in bulk crystals, placed in the middle of such stacks' channels, HSE06 gave a value for 43, and was 0.13 eV off on average (7% of the gap). That missed our marks, but beat predicting no change between like cases. Against 24 measured levels of transition metals placed likewise, HSE06 was 0.18 eV off on average (13% of the gap). That passed our check. Against 9 measured levels in insulators, which are less surely assigned, HSE06 gave a value for 7, and was 0.54 eV off on average (8% of the insulator's calculated gap), mostly too low. That missed our marks, but beat predicting no change between like cases. Against 36 measured valence offsets at insulators, HSE06 was 0.73 eV off on average (36% of their size), mostly too low. That missed our marks, but beat predicting no change between like cases. HSE06's isotropic hyperfine couplings were a median of 22% from 9 measured ones. That missed our marks, but beat predicting no change between like cases. For SiO₂ on the polar faces of GaN, the HSE06 barrier for holes from GaN into amorphous SiO₂, at its (0001) face, is 1.16 eV (53%) under the median of 4 laboratories' measurements, which span 1.4 eV. For SiO₂ on the polar faces of GaN, the HSE06 barrier for holes from GaN into amorphous SiO₂, at its (000-1) face, is 1.60 eV (60%) under the median of 2 laboratories' measurements, which span 1.1 eV. For SiO₂ on the polar faces of GaN, the HSE06 barrier for electrons from GaN into amorphous SiO₂, at its (0001) face, is 0.31 eV (11%) over one laboratory's measurement. For SiO₂ on the polar faces of GaN, the HSE06 barrier for electrons from GaN into amorphous SiO₂, at its (000-1) face, is 1.10 eV (52%) over one laboratory's measurement."], "members": [{"member": "a dangling bond on Ga, backed by three N, at H155, 0.7 Å into the GaN from interface 1, the Ga face, (0001), of GaN under SiO₂", "note": "The stack was built round an H atom at this site, so a larger passivant may have less room than one that was there as the insulator grew. In HSE06 the passivant isn't only a cap, as it also bonds to other atoms: in charge +2, O152; in charge 0, Ga149. Such a charge's energies aren't those of one bond.", "HSE06": 0.71, "HISS": 1.09, "TASK": -0.06, "r²SCAN": 0.07}, {"member": "a dangling bond on Ga, backed by three N, at H156, 0.6 Å into the GaN from interface 1, the Ga face, (0001), of GaN under SiO₂", "note": "The stack was built round an H atom at this site, so a larger passivant may have less room than one that was there as the insulator grew. In HSE06 the passivant isn't only a cap, as it also bonds to other atoms: in charge +2, N122; in charge +1 and 0, Ga136. Such a charge's energies aren't those of one bond.", "HSE06": 0.67, "HISS": 1.05, "TASK": -0.11, "r²SCAN": 0.03}], "agreement": {"margin": 0.05, "HISS against HSE06": {"on_each_member's_sign": {"agree": 2, "disagree": 0}, "on_each_pair's_order": {"agree": 0, "disagree": 0, "too_close_to_tell": 1}, "mean_difference": 0.38, "mean_absolute_difference_as_percent_of_the_mean_size": 55.1, "mean_absolute_difference_in_changes_between_members_as_percent_of_their_mean_size": null}, "TASK against HSE06": {"on_each_member's_sign": {"agree": 0, "disagree": 2}, "on_each_pair's_order": {"agree": 0, "disagree": 0, "too_close_to_tell": 1}, "mean_difference": -0.775, "mean_absolute_difference_as_percent_of_the_mean_size": 112.3, "mean_absolute_difference_in_changes_between_members_as_percent_of_their_mean_size": null}, "r²SCAN against HSE06": {"on_each_member's_sign": {"agree": 1, "disagree": 0, "too_close_to_tell": 1}, "on_each_pair's_order": {"agree": 0, "disagree": 0, "too_close_to_tell": 1}, "mean_difference": -0.64, "mean_absolute_difference_as_percent_of_the_mean_size": 92.8, "mean_absolute_difference_in_changes_between_members_as_percent_of_their_mean_size": null}}}, {"quantity": "the level +1/0 with the passivant, in eV over the valence edge of GaN", "methods_and_checks": ["Plane-wave PAW DFT, with waves that fade out about a cutoff of 510 eV and end at 561, the one k-point (¼, ¼, ¼) and 0.01 eV of Gaussian smearing. The meta-GGA r²SCAN and the screened hybrid HSE06 each relaxed all the atoms, at a fixed lattice. The learned potential PET-MAD proposed the forms. Each defect is in its lowest held charge, and a group such as OH is whole unless a note says otherwise. A layer's band edges are calculated apart, in the same functional on a k-mesh, and lined up by the potential at its inner atoms. They are the bulk material's, and lack a thin layer's confinement, though a monolayer's are those of the lone sheet. A crystal's have r²SCAN's shift from spin–orbit coupling, which nothing else has, and a glass's lie in the tails of its bands. Against 10 measured activation energies of H₂'s reaction with dangling bonds and of the H's loss, with zero-point terms, HSE06 was 0.35 eV off on average (16% of their size). That missed our marks, but beat predicting no change between like cases. The others' mean misses were: HISS 0.36 eV (17%), r²SCAN 0.39 eV (18%). At the Si and Ge of a channel, its barriers counted from H₂ in the gas were on average 0.33 eV too low (21%), and its energies to free an H atom 0.48 eV too high (18%). Some of the measured barriers count from H₂ dissolved in the oxide, which could move that first error by 0.1 eV (6%) either way. Those are all in Si, SiGe, SiC or SiO₂, and no other material's, passivant's or step's energy was checked. r²SCAN's anharmonic X–H stretches were on average 2.6% from 12 measured ones, some of them on free surfaces. That failed our check, as it did no better between like cases than predicting no change. Against 10 measured levels of dangling bonds at Si and SiC under SiO₂, HSE06 was 0.58 eV off on average (28% of the gap). That failed our check, as it did no better between like cases than predicting no change. On Si its +1/0 levels were on average 0.31 eV too low (28%), and its 0/−1 levels 0.13 eV too high (12%). On SiC those of a C adatom over a second-layer C, which may not be the measured centre, were 2.01 eV too high (62%). On the hollow site, which was tried afterwards, its +1/0 level was 0.43 eV too low (13%), and its 0/−1 level 0.92 eV too high (28%). Against 46 measured levels of main-group defects in bulk crystals, placed in the middle of such stacks' channels, HSE06 gave a value for 43, and was 0.13 eV off on average (7% of the gap). That missed our marks, but beat predicting no change between like cases. Against 24 measured levels of transition metals placed likewise, HSE06 was 0.18 eV off on average (13% of the gap). That passed our check. Against 9 measured levels in insulators, which are less surely assigned, HSE06 gave a value for 7, and was 0.54 eV off on average (8% of the insulator's calculated gap), mostly too low. That missed our marks, but beat predicting no change between like cases. Against 36 measured valence offsets at insulators, HSE06 was 0.73 eV off on average (36% of their size), mostly too low. That missed our marks, but beat predicting no change between like cases. HSE06's isotropic hyperfine couplings were a median of 22% from 9 measured ones. That missed our marks, but beat predicting no change between like cases. For SiO₂ on the polar faces of GaN, the HSE06 barrier for holes from GaN into amorphous SiO₂, at its (0001) face, is 1.16 eV (53%) under the median of 4 laboratories' measurements, which span 1.4 eV. For SiO₂ on the polar faces of GaN, the HSE06 barrier for holes from GaN into amorphous SiO₂, at its (000-1) face, is 1.60 eV (60%) under the median of 2 laboratories' measurements, which span 1.1 eV. For SiO₂ on the polar faces of GaN, the HSE06 barrier for electrons from GaN into amorphous SiO₂, at its (0001) face, is 0.31 eV (11%) over one laboratory's measurement. For SiO₂ on the polar faces of GaN, the HSE06 barrier for electrons from GaN into amorphous SiO₂, at its (000-1) face, is 1.10 eV (52%) over one laboratory's measurement."], "members": [{"member": "a dangling bond on Ga, backed by three N, at H155, 0.7 Å into the GaN from interface 1, the Ga face, (0001), of GaN under SiO₂", "note": "In HSE06 these two charges are never the lowest together. The stack was built round an H atom at this site, so a larger passivant may have less room than one that was there as the insulator grew. In HSE06 the passivant isn't only a cap, as it also bonds to other atoms: in charge +2, O152; in charge 0, Ga149. Such a charge's energies aren't those of one bond.", "HSE06": 0.37, "HISS": 0.85, "TASK": -0.22, "r²SCAN": -0.1}, {"member": "a dangling bond on Ga, backed by three N, at H156, 0.6 Å into the GaN from interface 1, the Ga face, (0001), of GaN under SiO₂", "note": "In HSE06 these two charges are never the lowest together. The stack was built round an H atom at this site, so a larger passivant may have less room than one that was there as the insulator grew. In HSE06 the passivant isn't only a cap, as it also bonds to other atoms: in charge +2, N122; in charge +1 and 0, Ga136. Such a charge's energies aren't those of one bond.", "HSE06": 0.21, "HISS": 0.66, "TASK": -0.42, "r²SCAN": -0.24}], "agreement": {"margin": 0.05, "HISS against HSE06": {"on_each_member's_sign": {"agree": 2, "disagree": 0}, "on_each_pair's_order": {"agree": 1, "disagree": 0}, "mean_difference": 0.465, "mean_absolute_difference_as_percent_of_the_mean_size": 160.3, "mean_absolute_difference_in_changes_between_members_as_percent_of_their_mean_size": 18.7}, "TASK against HSE06": {"on_each_member's_sign": {"agree": 0, "disagree": 2}, "on_each_pair's_order": {"agree": 1, "disagree": 0}, "mean_difference": -0.61, "mean_absolute_difference_as_percent_of_the_mean_size": 210.3, "mean_absolute_difference_in_changes_between_members_as_percent_of_their_mean_size": 25.0}, "r²SCAN against HSE06": {"on_each_member's_sign": {"agree": 0, "disagree": 2}, "on_each_pair's_order": {"agree": 1, "disagree": 0}, "mean_difference": -0.46, "mean_absolute_difference_as_percent_of_the_mean_size": 158.6, "mean_absolute_difference_in_changes_between_members_as_percent_of_their_mean_size": 12.5}}}]}